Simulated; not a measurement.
{"formula": "La5S8", "space_group": "I-4", "property": "band gap", "method": {"name": "HSE06, without phonons or spin–orbit coupling", "program": "The DFT code, with its own PAW data", "known_error": "We have no test on such magnets, and in our tests on 44 magnetic insulators of 3d metals HSE06 missed the measured gap by 0.7 eV on average."}, "caution": "The crystal's structure or ground state is in some doubt; see the notes after the results.", "structure": {"cell": {"a": 8.729, "c": 8.704}, "sites": [["La", "2a", 0, 0, 0], ["La", "8g", 0.132, 0.2535, 0.3843], ["S", "8g", 0.0699, 0.1599, 0.7017], ["S", "8g", 0.0811, 0.3183, 0.0635]], "relaxed_in": "r²SCAN+rVV10", "starting_structure": "a calculated one from the Materials Project"}, "values": {"band_gap_eV": 0.12, "gap_type": null, "least_direct_gap_eV": null, "sizes_of_the_largest_moments_within_atomic_spheres_μB": {"S": 0.36}}, "ground_state": {"method": "r²SCAN+rVV10", "program": "dft", "energy_above_hull_meV_per_atom": 117, "band_gap_eV": 0.0, "magnetic_order": "ferromagnetic", "kind_of_order_is_decided_in_this_method": false}, "notes_on_the_results": {"notes": ["By itself the majority spin has a gap of 2.46 eV, and the minority spin one of 0.12.", "The band edges were sought over the whole zone, but the least direct gap wasn't.", "HSE06's state is the lowest that the DFT code found in a search among other orbitals, spin states and valences, in the ground state's cell and magnetic order.", "It lies 1.2 meV per atom below the state that HSE06 reaches without a search, which has no gap.", "So the result hangs on a very small difference in energy.", "Atoms of S whose moments are alike in size in r²SCAN+rVV10, at about 0.18 μB, have from 0.05 to 0.36 μB in it.", "Its electrons have less symmetry than the structure, which wasn't relaxed in that state.", "A distortion would probably widen the gap.", "The search can miss a lower state, and doesn't try orders of the charges or orbitals that need a larger cell.", "The gap is from a k-mesh of 45 points, and is 3% wider on one of 112.", "The remaining notes are on the crystal's structure and ground state.", "Learned potentials relaxed some other structures of this formula and put them higher, and DFT didn't calculate them, so one may still be lower.", "The magnetic order is undecided, since the lowest states are too close to rank with confidence. DFT often gives a metal weak moments that the real one lacks, so this one's may not be real."]}, "run_times": {"this_property": ["HSE06 single point (13 atoms, 45 k-points, spin-polarised): 43 s on 16 vCPUs (Intel Xeon).", "HSE06 search for a lower state of the electrons (13 atoms, 45 k-points, spin-polarised): 4.6 min on 16 vCPUs (Intel Xeon).", "HSE06 single point with a search for the band edges (13 atoms, 45 k-points, spin-polarised): 30 s on 16 vCPUs (Intel Xeon).", "HSE06 single point with a search for the band edges, on a denser k-mesh (13 atoms, 112 k-points, spin-polarised): 83 s on 16 vCPUs (Intel Xeon).", "Together these used 1.9 vCPU-hours."]}}